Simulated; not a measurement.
{"formula": "MnVF4", "space_group": "P2_1/c", "property": "magnetic ordering temperature, exchange couplings and magnons", "method": {"name": "r²SCAN+U (U = 1.7 eV on Mn and 1 eV on V) fit to collinear orders' energies, with a classical Monte Carlo", "program": "The DFT code and UppASD 6.0.2", "known_error": "On oxides and fluorides with a U it was mostly too low, and came within a quarter of the measured ordering temperature for 7 of 9 in our first test but only 1 of 11 in a second, where it gave 0.1 to 2 times the measured one, and it was far too high for a ferromagnetic iodide."}, "notes": ["The couplings are from the energies of collinear orders, with the relaxed crystal held. 14 runs were made, in cells of up to 24 atoms. The k-meshes have 32 to 64 points.", "The magnons are from linear spin-wave theory without anisotropy.", "The Curie–Weiss temperature is much rougher than an ordering temperature, and can have the wrong sign where couplings compete.", "A coupling's neighbours are the number of such pairs that an atom of its first site has, on average.", "With a U the couplings and magnons may still be too strong. Classical spins order too low, which can hide that in the temperature.", "The remaining notes are on the crystal's structure and ground state.", "In our tests on five chlorides and bromides, the gap in r²SCAN with a U was up to 1.5 eV too narrow. We have tested no fluoride, whose gap may be several eV too narrow.", "r²SCAN+U can choose the wrong magnetic order, or give one to a crystal that really has none."], "caution": "The crystal's structure or ground state is in some doubt; see the notes after the results.", "values": {"neel_temperature_K": 31, "mean_field_temperature_K": 45, "curie_weiss_temperature_K": -38, "model_keeps_the_order": true, "magnon_bandwidth_meV": 6.0, "fastest_magnon_speed_km_per_s": 1.3, "slowest_magnon_speed_km_per_s": 1.0, "mean_spins_with_what_they_induce_μB": {"Mn": 5.0, "V": 3.0}, "chief_couplings": [{"pair": "Mn–V", "distance_Å": 3.29, "neighbours": 2, "spins": "parallel", "J_meV": 0.42}, {"pair": "Mn–V", "distance_Å": 3.8, "neighbours": 2, "spins": "opposed", "J_meV": -1.25}, {"pair": "Mn–V", "distance_Å": 3.8, "neighbours": 2, "spins": "opposed", "J_meV": -1.09}, {"pair": "Mn–V", "distance_Å": 4.84, "neighbours": 2, "spins": "parallel", "J_meV": 0.05}, {"pair": "Mn–Mn", "distance_Å": 3.8, "neighbours": 4, "spins": "opposed", "J_meV": -2.28}, {"pair": "V–V", "distance_Å": 3.8, "neighbours": 4, "spins": "opposed", "J_meV": 0.27}]}, "structure": {"cell": {"a": 5.859, "b": 4.841, "c": 5.847, "beta": 111.51}, "sites": [["Mn", "2a", 0, 0, 0], ["V", "2d", 0.5, 0, 0.5], ["F", "4e", 0.1548, 0.1887, 0.3526], ["F", "4e", 0.35, 0.6981, 0.6577]], "relaxed_in": "r²SCAN+U (U = 1.7 eV on Mn and 1 eV on V)", "starting_structure": "a calculated one from the Alexandria database"}, "ground_state": {"method": "r²SCAN+U", "program": "dft", "energy_above_hull_meV_per_atom": 2, "magnetic_order": "antiferromagnetic"}, "notes_on_the_results": {"notes": ["They are fitted to E = −Σ J e·e over pairs of unit vectors, so a positive J favours parallel spins. There are 7 couplings, out to 4.8 Å, which take in those of longer bonds. Of the couplings, 1 is too small to tell from none, and taken as none. The fit has no separate term for one bond within that reach, at 4.84 Å, so its coupling is either missing or taken in by others. The fit misses the energies by 0.02 meV per spin, where those energies span 8.8 meV per spin.", "All of one atom's couplings add up to: Mn +14.8, V +4.56 meV. In such a sum each counts as positive where it favours this order. In the model, parallel spins lie 8.7 meV per spin above this order, with the structure held.", "In the model this order is stable against every small turn, so no spiral, canting or other order lies lower.", "With the same couplings, quantum spins that all had one S would have mean-field and Curie–Weiss temperatures (S + 1)/S times as large as these classical ones. But the model's moments differ in size, and if the real spins do too, no such factor holds.", "The remaining notes are on the crystal's structure and ground state.", "In rougher runs, whose k-points may differ, another magnetic order lies only 2.3 meV per Mn or V atom above the one that is given, and has a gap in r²SCAN+U that is about 0.3 eV narrower."]}, "run_times": {"this_property": ["r²SCAN+U single point, 14 runs (spin-polarised): from 15 s (12 atoms, 64 k-points) to 27 s (24 atoms, 32 k-points) on 4 vCPUs (AMD EPYC), summing to 4.9 min.", "UppASD, classical Heisenberg Monte Carlo temperature scan with the model's ground state and spin waves (4 spins and 24 couplings per cell, supercells of some thousands of spins): 17 s on 16 vCPUs (AMD EPYC).", "Together these used 24 vCPU-minutes."]}}